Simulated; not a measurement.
{"formula": "Cs4SnO4", "space_group": "P2_1/c", "property": "pair of antisites", "of": {"defect": "Cs and Sn on each other's sites", "charge": 0}, "method": {"name": "r²SCAN+rVV10 supercell, relaxed in a fixed cell", "program": "dft", "known_error": "It wasn't checked against measurement; in our tests larger cells changed it by up to 0.52 eV, and may change it by more where the two atoms aren't neighbours or leave their sites."}, "notes": ["Only the neutral defect was calculated, though in a crystal with a gap a charged one may cost less.", "An element's sites are numbered in the order in which the structure lists them.", "The values leave out spin–orbit coupling.", "The remaining notes are on the crystal's structure and ground state.", "The gap in r²SCAN+rVV10 is typically 20 to 30% too narrow, by our tests."], "values": {"energy_to_exchange_two_nearby_atoms_eV": null}, "structure": {"cell": {"a": 11.756, "b": 7.211, "c": 11.526, "beta": 111.82}, "sites": [["Cs", "4e", 0.068, 0.078, 0.2108], ["Cs", "4e", 0.1549, 0.6171, 0.0744], ["Cs", "4e", 0.3753, 0.6722, 0.8933], ["Cs", "4e", 0.4184, 0.1767, 0.7869], ["Sn", "4e", 0.2387, 0.1208, 0.9885], ["O", "4e", 0.0812, 0.2251, 0.9802], ["O", "4e", 0.2068, 0.5171, 0.3315], ["O", "4e", 0.3166, 0.5368, 0.6379], ["O", "4e", 0.3508, 0.1692, 0.5005]], "relaxed_in": "r²SCAN+rVV10", "starting_structure": "a measured one from the Crystallography Open Database"}, "ground_state": {"method": "r²SCAN+rVV10", "program": "dft", "energy_above_hull_meV_per_atom": 0, "magnetic_order": "none"}, "notes_on_the_results": {"notes": ["Its energy isn't settled. Of the 40 atoms over 5.0 Å away, it moves 1 by more than the 0.5 Å that is allowed. The largest such move is O's 0.98 Å, so the supercell may be too small for it, or the crystal unstable. In a supercell of 72 atoms that repeats every 13.1 Å, the calculation gave 3.63 eV for the exchange of Cs1–Sn (3.76 Å). A lone swap's energy in this crystal may be very different, so nothing here counts as a value. A learned potential (PET-OMat) gave DFT its first guess.", "The remaining notes are on the crystal's structure and ground state.", "An estimate puts this formula's other structure higher. It rests on a stored DFT result in the DFT code's r²SCAN, shifted by a fit to the scale of the DFT code's r²SCAN+rVV10. Only the shift depends on a structure that a learned potential relaxed."]}, "run_times": {"this_property": ["The learned potential PET-OMat, relaxations of a supercell with an antisite pair (72 atoms, 8 defect positions): 2.3 min on 16 vCPUs (AMD EPYC).", "r²SCAN+rVV10 relaxation in a fixed cell, 3 runs (72 atoms, 4 k-points): from 42 s (9 steps) to 76 s (14 steps) on 16 vCPUs (AMD EPYC), summing to 2.7 min.", "r²SCAN+rVV10 single point, 7 runs: from 13 s (36 atoms, 16 k-points) to 45 s (72 atoms, 4 k-points, spin-polarised) on 16 vCPUs, summing to 3.9 min.", "r²SCAN+rVV10 single point (36 atoms, 8 k-points): 16 s on 4 vCPUs (Intel Xeon).", "Together these used 2.4 vCPU-hours.", "Its runs, timed or not, include those on the perfect crystal."]}}